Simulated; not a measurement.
{"formula": "KAgCO3", "space_group": "Ibca", "property": "large polarons", "method": {"name": "r²SCAN, by Fröhlich's model and Feynman's solution of it, from the band masses, the Born charges and the vibrations at Γ", "program": "dft", "known_error": "In our tests on six simple semiconductors and halides, the electrons' coupling lay within 20% of the value that follows from measurements in five (listed by Devreese, arXiv:cond-mat/0004497) and was half of it in CuCl (whose measured phonon we took from memory), and holes, edges of d or f bands and compounds of Pb, Bi or Po weren't tested."}, "notes": ["Masses are in electron masses, at the polar phonons' energy from each band edge, and α is the Fröhlich coupling. The model leaves out short-range forces, which can trap a carrier whatever its α.", "Here k is in the reciprocal vectors of the cell that is given.", "The remaining notes are on the crystal's structure and ground state.", "r²SCAN puts Cu's and Ag's filled d levels too high, so such a compound's gap is typically 0.8 to 1.5 eV too narrow, and can close."], "structure": {"cell": {"a": 5.686, "b": 5.882, "c": 20.579}, "sites": [["K", "8e", 0, 0.25, 0.1807], ["Ag", "8d", 0.25, 0.1351, 0], ["C", "8e", 0, 0.25, 0.3727], ["O", "8e", 0, 0.25, 0.3108], ["O", "16f", 0.1431, 0.115, 0.9028]], "relaxed_in": "r²SCAN", "starting_structure": "a measured one from the Crystallography Open Database"}, "values": {"electron_frohlich_coupling": 4.3, "electron_polaron_binding_meV": 169, "electron_polaron_mass_m_e": 6.3, "hole_frohlich_coupling": 5.69, "hole_polaron_binding_meV": null, "hole_polaron_mass_m_e": null, "mean_longitudinal_polar_phonon_meV": 37}, "ground_state": {"method": "r²SCAN", "program": "dft", "energy_above_hull_meV_per_atom": 0, "magnetic_order": "none"}, "notes_on_the_results": {"notes": ["ε∞ is 3.27 and ε₀ is 6.15, and 1/ε∞ − 1/ε₀, as a mean over directions, is 0.143. The longitudinal polar modes that screen most lie between 20 and 184 meV. One mean stands for them only roughly.", "Electrons, at Γ: the conductivity mass is 2.0, and α uses ⟨√m⟩² = 2.1. Summed over the polar modes, α is 4.30, and with a mean phonon of 37 meV the length √(ħ/2mω) is 7.0 Å. The polaron is bound by 169 meV, and its mass is 6.3. By direction and band, the masses run from about 1.2 to 4.0 or more, so one mass stands for them only roughly.", "Holes, at a point near k = (0.29, 0, 0): the conductivity mass is 3.4, and α uses ⟨√m⟩² = 3.7. Summed over the polar modes, α is 5.69, and with a mean phonon of 38 meV the length √(ħ/2mω) is 5.2 Å. The polaron is bound by 237 meV, and its mass is 23. By direction and band, the masses run from about 2.6 to 7.7 or more, so one mass stands for them only roughly. The polaron's binding and mass count as no value, since so strongly coupled a carrier may well trap itself and hop, which a large polaron's model doesn't describe. At Γ the valence bands are within 0.02 eV of this edge, which a parabola with that conductivity mass wouldn't be, so the holes' values are rough."]}, "run_times": {"this_property": ["r²SCAN DFPT Γ-point phonons, permittivity and Born charges with their ground state (24 atoms, 48 k-points, further k-points of its own for the field's response): 71 s on 16 vCPUs (Intel Xeon).", "r²SCAN single point with band energies, 2 runs (24 atoms, 32 k-points): 9 s (bands at 56 k-points) and 16 s (bands at 99 k-points) on 16 vCPUs (AMD EPYC).", "Together these used 26 vCPU-minutes."]}}